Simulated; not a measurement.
{"formula": "InGaS3", "space_group": "P1", "property": "relaxed structure and formation energy", "method": {"name": "r²SCAN+rVV10", "program": "dft", "known_error": "On layered crystals in our tests, it missed measured formation enthalpies by 0.08 eV per atom and volumes by 1.9% on average. Its competing phases and elements may have used any of our builds. Put on one zero, their energies agreed within 0.13 meV per atom in nine of ten, but about one magnetic run in fifty ended in another state."}, "notes": ["A learned potential took the relaxation's first steps, and DFT finished it. No distortion of lower symmetry was looked for, except any that an order of spins or orbitals brings, so the crystal may be unstable against one.", "The hull is built from a list of measured and predicted phases of these elements, in the same method. Most of those were relaxed by a learned potential and then loosely by DFT, which in a few left the potential's cell as it was.", "A label such as In1 counts that element's sites, in the structure's order.", "The formation energy is relative to fcc In, α-Ga and orthorhombic S₈.", "The relaxed crystal is itself among the listed phases, one from the Materials Project."], "caution": "Some of these results are doubtful; see the notes after them.", "values": {"formation_energy_eV_per_atom": -0.751, "energy_above_hull_meV_per_atom": 51, "cohesive_energy_eV_per_atom": 3.73, "band_gap_eV": 1.1, "gap_is_direct": true, "least_direct_gap_eV": 1.1, "density_g_per_cm3": 4.09, "volume_Å3_per_atom": 22.78, "magnetic_order": "none", "dimensions_of_bonding": 2, "is_polar": true, "nearest_neighbours_Å": {"Ga–S": 2.21, "In–S": 2.45}, "neighbours": {"In1, In3 and In4": "6 S at 2.51 to 2.77 Å [InS₆ octahedron, uneven bonds, angles 83 to 101°]", "In2 and In5": "4 S at 2.45 to 2.48 Å [InS₄ tetrahedron]", "Ga1, Ga3, Ga4 and Ga5": "4 S at 2.21 to 2.43 Å [GaS₄, with angles of 94 to 121°]", "Ga2": "4 S (1 at 2.21 and 3 at 2.30 Å) [GaS₄ tetrahedron, angles 98 to 121°]", "S1, S6 and S12": "3 Ga at 2.30 to 2.37 Å", "S2 and S11": "4 In at 2.45 to 2.73 Å", "S3, S7 and S9": "1 Ga at 2.30 Å and 2 In at 2.48 Å", "S4 and S15": "1 Ga at 2.21 to 2.43 Å and 3 In at 2.60 to 2.77 Å", "S5 and S10": "3 In at 2.51 to 2.54 Å", "S8, S13 and S14": "2 Ga at 2.21 to 2.25 Å (111 to 115° apart)"}, "shortest_distances_of_other_pairs_Å": {"Ga–Ga": 3.17, "In–In": 3.74, "In–Ga": 3.81}, "lowest_mixture_of_other_formulas": [{"formula": "Ga2S3", "space_group": "Cc", "share_of_atoms": 0.5, "formation_energy_eV_per_atom": -0.816, "structure_is_from": "the Materials Project"}, {"formula": "In2S3", "space_group": "I4_1/amd", "share_of_atoms": 0.5, "formation_energy_eV_per_atom": -0.772, "structure_is_from": "the Materials Project"}], "energy_above_that_mixture_meV_per_atom": 43}, "measured": ["Measured on InGaS3 (P61): band gap 2.73 eV (imaging spectroscopic ellipsometry)."], "structure": {"cell": {"a": 6.621, "b": 6.616, "c": 15.142, "alpha": 82.13, "beta": 86.29, "gamma": 60.07}, "sites": [["In", "1a", 0, 0, 0], ["In", "1a", 0.0091, 0.5906, 0.264], ["In", "1a", 0.3469, 0.3472, 0.9921], ["In", "1a", 0.6628, 0.6847, 0.0001], ["In", "1a", 0.6723, 0.2617, 0.2645], ["Ga", "1a", 0.0199, 0.4212, 0.7505], ["Ga", "1a", 0.3372, 0.9304, 0.249], ["Ga", "1a", 0.3379, 0.7536, 0.6862], ["Ga", "1a", 0.6941, 0.8367, 0.556], ["Ga", "1a", 0.9822, 0.1927, 0.5559], ["S", "1a", -0.0007, 0.1048, 0.7134], ["S", "1a", 0.0096, 0.6334, 0.1009], ["S", "1a", 0.0376, 0.2099, 0.3242], ["S", "1a", 0.3306, 0.9848, 0.1016], ["S", "1a", 0.3356, 0.7121, 0.9119], ["S", "1a", 0.3377, 0.8529, 0.532], ["S", "1a", 0.3399, 0.6034, 0.3256], ["S", "1a", 0.3582, 0.4082, 0.7246], ["S", "1a", 0.6438, 0.9073, 0.3214], ["S", "1a", 0.6721, 0.0328, 0.9122], ["S", "1a", 0.6741, 0.3121, 0.101], ["S", "1a", 0.6777, 0.7643, 0.7134], ["S", "1a", 0.6825, 0.1749, 0.5033], ["S", "1a", 0.9959, 0.5193, 0.5048], ["S", "1a", 0.9999, 0.3695, 0.9123]], "relaxed_in": "r²SCAN+rVV10", "before_relaxation": {"source": "a calculated one from the Alexandria database", "space_group": "P1", "cell": {"a": 6.71, "b": 6.711, "c": 15.585, "alpha": 82.09, "beta": 86.39, "gamma": 60.12}, "sites": [["In", "1a", 0, 0, 0], ["In", "1a", 0.0097, 0.5866, 0.2576], ["In", "1a", 0.3441, 0.3461, 0.991], ["In", "1a", 0.6622, 0.6831, 0.0005], ["In", "1a", 0.6744, 0.2577, 0.2575], ["Ga", "1a", 0.0216, 0.4208, 0.7508], ["Ga", "1a", 0.3381, 0.9279, 0.246], ["Ga", "1a", 0.3393, 0.7537, 0.687], ["Ga", "1a", 0.6976, 0.8293, 0.5582], ["Ga", "1a", 0.9823, 0.189, 0.5587], ["S", "1a", 0.0036, 0.1049, 0.7141], ["S", "1a", 0.0094, 0.6316, 0.0981], ["S", "1a", 0.0363, 0.2077, 0.3198], ["S", "1a", 0.331, 0.9827, 0.1009], ["S", "1a", 0.3343, 0.7113, 0.9151], ["S", "1a", 0.3381, 0.85, 0.5363], ["S", "1a", 0.3421, 0.5966, 0.3193], ["S", "1a", 0.3575, 0.4124, 0.7309], ["S", "1a", 0.6484, 0.9031, 0.3167], ["S", "1a", 0.6708, 0.0311, 0.9151], ["S", "1a", 0.6742, 0.31, 0.0978], ["S", "1a", 0.6807, 0.7606, 0.7134], ["S", "1a", 0.6886, 0.1643, 0.5064], ["S", "1a", 0.9919, 0.5143, 0.5061], ["S", "1a", 0.998, 0.3688, 0.913]]}}, "notes_on_the_results": {"notes": ["Through their 6 S, In1, In3 and In4 each share edges with 6 In, and corners with 2 In (In–S–In 123 to 128°) and 2 Ga. Through their 4 S, In2 and In5 each share corners with 6 In (In–S–In 100 to 128°) and 3 Ga. Through its 4 S, each Ga shares edges with 0 to 2 Ga, and corners with 0 to 9 In and 0 to 5 Ga (Ga–S–Ga 99 to 121°).", "The strongest bonds, judged by their lengths, form layers, and the shortest contact between those is Ga–S at 3.50 Å.", "The crystal lies 51 meV per atom above another structure of this formula, one from the Materials Project in space group Cmc2_1. That structure has a formation energy of −0.803 eV per atom and 22.3 Å³ per atom, and is listed with 10 atoms in its primitive cell. On its own mesh of k-points, that structure's gap is 2.3 eV in r²SCAN+rVV10. The Materials Project or the COD lists a sample in that space group.", "No moments survive from a start with parallel spins.", "The band gap is direct, at Γ. The valence bands are as high at the zone-boundary point k = (0, 0, 0.5), to within 0.01 eV. Here k is in the reciprocal axes of the conventional cell.", "At its size, the gap in r²SCAN+rVV10 is typically 20 to 40% too narrow, by our tests, and can be under half the real one."]}, "run_times": {"relaxation_and_ground_state": ["The learned potential PET-MAD, first guess at the structure, which DFT may not use (25 atoms): 11 s on 4 vCPUs (AMD EPYC).", "r²SCAN+rVV10 single point (25 atoms, 24 k-points, spin-polarised): 20 s on 16 vCPUs (AMD EPYC).", "r²SCAN+rVV10 relaxation, 2 runs (25 atoms): 33 s (72 k-points, 2 steps) and 36 s (40 k-points, 8 steps) on 16 vCPUs (AMD EPYC).", "r²SCAN+rVV10 single point with band energies, 2 runs (25 atoms, 24 k-points): 17 s (bands at 14 k-points) and 31 s (bands at 74 k-points) on 16 vCPUs.", "Together these used 37 vCPU-minutes."]}}